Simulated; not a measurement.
{"formula": "Li6FeBr8", "space_group": "I4/mmm", "property": "magnetic ordering temperature, exchange couplings and magnons", "method": {"name": "r²SCAN+U (U = 2.5 eV on Fe) fit to collinear orders' energies, with a classical Monte Carlo", "program": "The DFT code and UppASD 6.0.2", "known_error": "On oxides and fluorides with a U it was mostly too low, and came within a quarter of the measured ordering temperature for 7 of 9 in our first test but only 1 of 11 in a second, where it gave 0.1 to 2 times the measured one, and it was far too high for a ferromagnetic iodide."}, "notes": ["The couplings are from the energies of collinear orders, with the relaxed crystal held. 11 runs were made, in cells of up to 60 atoms. The k-meshes have 9 to 18 points.", "The magnons are from linear spin-wave theory without anisotropy.", "The Curie–Weiss temperature is much rougher than an ordering temperature, and can have the wrong sign where couplings compete.", "A coupling's neighbours are the number of such pairs that an atom of its first site has, on average.", "With the same couplings, quantum spins S would have mean-field and Curie–Weiss temperatures (S + 1)/S times as large as these classical ones.", "With a U the couplings and magnons may still be too strong. Classical spins order too low, which can hide that in the temperature.", "The remaining notes are on the crystal's structure and ground state.", "In our tests on five chlorides and bromides, the gap in r²SCAN with a U was up to 1.5 eV too narrow.", "r²SCAN+U can choose the wrong magnetic order, or give one to a crystal that really has none.", "With a U, an order of the d orbitals can distort a crystal far more than it really does."], "caution": "Some of these results are doubtful; see the notes after them.", "values": {"neel_temperature_K": 1.4, "mean_field_temperature_K": 3.5, "curie_weiss_temperature_K": -8.8, "model_keeps_the_order": true, "magnon_bandwidth_meV": 0.8, "fastest_magnon_speed_km_per_s": 0.66, "slowest_magnon_speed_km_per_s": 0.02, "mean_spins_with_what_they_induce_μB": {"Fe": 4.0}, "chief_couplings": [{"pair": "Fe–Fe", "distance_Å": 7.75, "neighbours": 4, "spins": "opposed", "J_meV": -0.23}, {"pair": "Fe–Fe", "distance_Å": 7.75, "neighbours": 8, "spins": "half opposed", "J_meV": -0.17}]}, "structure": {"cell": {"a": 7.739, "c": 10.989}, "sites": [["Li", "4c", 0, 0.5, 0], ["Li", "8f", 0.25, 0.25, 0.25], ["Fe", "2a", 0, 0, 0], ["Br", "4d", 0, 0.5, 0.25], ["Br", "4e", 0, 0, 0.243], ["Br", "8h", 0.2417, 0.2417, 0]], "relaxed_in": "r²SCAN+U (U = 2.5 eV on Fe)", "starting_structure": "a calculated one, made by putting other elements into a structure from the Materials Project or the Crystallography Open Database and relaxing it with the learned potential PET-OMat"}, "ground_state": {"method": "r²SCAN+U", "program": "dft", "energy_above_hull_meV_per_atom": 5, "magnetic_order": "antiferromagnetic"}, "notes_on_the_results": {"notes": ["They are fitted to E = −Σ J e·e over pairs of unit vectors, so a positive J favours parallel spins. There are 3 couplings, out to 7.8 Å, which take in those of longer bonds. The fit misses the energies by 0.00 meV per spin, where those energies span 1.6 meV per spin.", "All of one atom's couplings add up to: Fe +0.91 meV. In such a sum each counts as positive where it favours this order. In the model, parallel spins lie 1.6 meV per spin above this order, with the structure held.", "In the model this order is stable against every small turn, so no spiral, canting or other order lies lower.", "In one direction its order has next to no stiffness, since its layers or chains are hardly coupled or since couplings cancel, and a lone layer or chain of such spins never quite orders. So the Monte Carlo's figure is only an estimate: the temperature at which the order spreads across the finite sample that was simulated, or across one of its layers. Whether and where the real crystal orders would depend on its anisotropy and on quantum fluctuations, which are left out. Couplings that oppose this order cancel 43% of those that favour it. The Monte Carlo's figure is sensitive to errors in that share.", "The remaining notes are on the crystal's structure and ground state.", "The crystal's structure is within 0.1 Å of space group Fm-3m.", "The crystal's relaxation began in space group Fm-3m with 15 atoms in the primitive cell, and didn't keep that symmetry.", "The spins lie 7.7 Å or more apart and hardly couple, so they would be paramagnetic at all but the lowest temperatures."]}, "run_times": {"this_property": ["r²SCAN+U single point, 11 runs (spin-polarised): from 6 s (30 atoms, 18 k-points) to 3.5 min (60 atoms, 12 k-points) on 16 vCPUs, summing to 9.3 min.", "UppASD, classical Heisenberg Monte Carlo temperature scan with the model's ground state and spin waves (2 spins and 12 couplings per cell, supercells of some thousands of spins): 26 s on 16 vCPUs (Intel Xeon).", "Together these used 2.6 vCPU-hours."]}}